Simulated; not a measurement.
{"formula": "GeTa2O6", "space_group": "Cc", "property": "band gap under pressure", "method": {"name": "r²SCAN, from cells of slightly less and more volume with the shape and atoms relaxed, at 0 K", "program": "dft", "known_error": "In our tests of r²SCAN on nine mostly stiff crystals without moments, the gap's dE/d ln V was on average 1.0 eV from the measured one and its dE/dP 7 meV per GPa, though a soft crystal's error per GPa can be many times that."}, "notes": ["The slopes leave out spin–orbit coupling, which can change them.", "The remaining notes are on the crystal's structure and ground state.", "The gap in r²SCAN is typically 20 to 30% too narrow, by our tests."], "caution": "Some of these results are doubtful; see the notes after them.", "structure": {"cell": {"a": 16.899, "b": 4.856, "c": 5.547, "beta": 90.03}, "sites": [["Ge", "4a", 0, 0.1913, 0], ["Ta", "4a", 0.1637, 0.2474, 0.3717], ["Ta", "4a", 0.3269, 0.2544, 0.034], ["O", "4a", 0.0618, 0.0776, 0.299], ["O", "4a", 0.1348, 0.4577, 0.6353], ["O", "4a", 0.2104, 0.0628, 0.0494], ["O", "4a", 0.2739, 0.4359, 0.3448], ["O", "4a", 0.3503, 0.0441, 0.7606], ["O", "4a", 0.4235, 0.4245, 0.0806]], "relaxed_in": "r²SCAN", "starting_structure": "a guess, made by putting other elements into another crystal's structure, and relaxing or resizing it with learned potentials"}, "values": {"gap_slope_with_pressure_meV_per_GPa": -3.0, "gap_slope_with_log_volume_eV": 0.36, "least_direct_gap_slope_with_log_volume_eV": 0.36, "hydrostatic_bulk_modulus_GPa": 122}, "ground_state": {"method": "r²SCAN", "program": "dft", "energy_above_hull_meV_per_atom": 18, "band_gap_eV": 2.66, "band_gap_with_spin_orbit_eV": 2.61, "magnetic_order": "none"}, "notes_on_the_results": {"notes": ["With 2% less and more volume (steps of 0.02 in ln V), and the shape and atoms relaxed, the pressure changes by +2.51 and −2.36 GPa, which is a bulk modulus of 122 GPa. Each 1% of volume changes a by 0.38%, b by 0.27% and c by 0.36%, and the angles too.", "The r²SCAN gap changes by −6 meV when squeezed and by +8 meV when stretched, so dE/d ln V is 0.36 eV and dE/dP is −3.0 meV per GPa.", "The least direct gap changes by −6 meV when squeezed and by +8 meV when stretched, so its dE/d ln V is 0.36 eV and its dE/dP is −3.0 meV per GPa.", "A slope of under 1 eV in the volume is within the method's error, so even its sign is unsure."]}, "run_times": {"this_property": ["r²SCAN relaxation in a fixed cell, 7 runs (18 atoms, 192 k-points): from 29 s (3 steps) to 2.1 min (8 steps) on 16 vCPUs, summing to 9.0 min.", "r²SCAN single point with band energies, 2 runs (18 atoms, bands at 51 k-points): 9 s (48 k-points) and 12 s (36 k-points) on 16 vCPUs.", "r²SCAN single point with band energies (18 atoms, 36 k-points, bands at 40 k-points): 27 s on 4 vCPUs (AMD EPYC).", "Together these used 2.5 vCPU-hours."]}}